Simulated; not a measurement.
{"formula": "K2NpPuS4", "space_group": "P2/m", "property": "orbital make-up of the electronic states", "method": {"name": "r²SCAN+rVV10, with Löwdin's projections of the states", "program": "our DFT code", "known_error": "In our tests on 61 crystals, our DFT code and VASP agreed within 0.05 eV on a centre and 1 point on a share nine times in ten, but another choice of orbitals often changes a share by 10 to 60% of itself, and typically moves a centre by 0.1 eV, or by 0.3 for an early metal's d and 0.7 for a metal's p."}, "notes": ["Our DFT code projects the states on free atoms' orbitals, made orthogonal by Löwdin's method, and our own script averages over energy, so counts and shares are approximate.", "A shell's centre is the mean energy of the middle 80% of its filled states, over all its element's atoms, and its marks are the means around their 10% and 90% points. Its count includes its share of the bonds, so a formally empty shell has one too.", "Energies are from the valence-band top, and states are counted down to −12 eV, or −17 for K 3p, Np 6d, Pu 6d and S 3p. A shell may have gaps between its marks, so its centre is a mean and needn't be a level. Weight in a distant band can pull a mark far out, and the centre too.", "In reality the 5f states of Np and Pu are much changed by spin–orbit coupling and by correlation, which are left out, so their figures are only a rough guide.", "The shares of the highest filled and the lowest empty state are means over any states that are degenerate with them. Those within 0.3 eV can differ, since a flatter band nearby can outweigh that state.", "The rest of the states lies in shells that aren't named, such as most elements' outer s, or in no orbital, as between the atoms. Most metals' empty p shells aren't projected on, so their neighbours' counts and shares take in part of that weight.", "The d shells of Np and Pu are wide enough to take in part of the neighbours' states, so their weight in the filled states can be too high.", "The remaining notes are on the crystal's structure and ground state.", "A partly filled 5f shell has several states in r²SCAN, and a calculation can end in one that is up to 0.1 eV per atom above the lowest, with another gap and another ranking of the magnetic orders.", "The ground state's moments on neptunium and plutonium are the spins alone, without the orbital moments that spin–orbit coupling brings. The real moments on neptunium and plutonium, and their order, may be quite different, or they may vanish.", "r²SCAN puts the filled 5f levels of neptunium and plutonium too high and the empty ones too low, so the real gap may be much wider than r²SCAN's.", "The ground state's two gaps alone don't show whether spin–orbit coupling has inverted the bands.", "r²SCAN+rVV10 can choose the wrong magnetic order, or give one to a crystal that really has none."], "caution": "The crystal's structure or ground state is in some doubt; see the notes after the results.", "structure": {"cell": {"a": 7.148, "b": 4.157, "c": 7.628, "beta": 108.3}, "sites": [["K", "1a", 0, 0, 0], ["K", "1e", 0.5, 0.5, 0], ["Np", "1f", 0, 0.5, 0.5], ["Pu", "1g", 0.5, 0, 0.5], ["S", "2m", 0.2362, 0, 0.7073], ["S", "2n", 0.2647, 0.5, 0.2934]], "relaxed_in": "r²SCAN+rVV10", "starting_structure": "a calculated one from the Alexandria database"}, "values": {"filled_shells": {"K 3p": {"electrons_per_atom": 6.0, "centre_eV": -14.6, "lower_mark_eV": -14.8, "upper_mark_eV": -14.3}, "Np 6d": {"electrons_per_atom": 1.9, "centre_eV": null, "lower_mark_eV": null, "upper_mark_eV": -2.7}, "Np 5f": {"electrons_per_atom": 4.2, "centre_eV": -0.75, "lower_mark_eV": -2.3, "upper_mark_eV": -0.4}, "Pu 6d": {"electrons_per_atom": 2.0, "centre_eV": null, "lower_mark_eV": null, "upper_mark_eV": -2.7}, "Pu 5f": {"electrons_per_atom": 5.3, "centre_eV": -1.07, "lower_mark_eV": -2.6, "upper_mark_eV": -0.5}, "S 3p": {"electrons_per_atom": 4.7, "centre_eV": -3.31, "lower_mark_eV": -4.3, "upper_mark_eV": -2.6}}, "shares_within_0.3_eV_of_the_valence_band_top_percent": {"Np 5f": 69, "S 3p": 15, "Pu 5f": 11, "Np 6d": 2, "Pu 6d": 1, "the rest": 2}, "shares_within_0.3_eV_of_the_conduction_band_bottom_percent": {"Pu 5f": 86, "Np 6d": 4, "S 3p": 4, "Np 5f": 2, "Pu 6d": 1, "the rest": 2}, "shares_of_the_highest_filled_state_percent": {"Np 5f": 73, "S 3p": 21, "Pu 5f": 5, "the rest": 1}, "shares_of_the_lowest_empty_state_percent": {"Pu 5f": 96, "Np 6d": 3, "the rest": 1}, "other_spins_edge_below_the_valence_band_top_eV": 2.3, "other_spins_edge_above_the_conduction_band_bottom_eV": 0.86, "top_and_bottom_have_opposite_spins": false}, "ground_state": {"method": "r²SCAN+rVV10", "program": "our DFT code", "energy_above_hull_meV_per_atom": 0, "magnetic_order": "ferromagnetic", "kind_of_order_is_decided_in_this_method": false}, "notes_on_the_results": {"notes": ["Part of Np 6d lies far down, among the s bands, which pull its lower mark down to −12.9 eV, and can pull its centre too, which comes out at −4.92 eV, so neither is given as a value.", "Part of Pu 6d lies far down, among the s bands, which pull its lower mark down to −13.0 eV, and can pull its centre too, which comes out at −5.33 eV, so neither is given as a value.", "The highest energy at which K 3p holds most of the states is −14.45 eV, and the next band begins 0.80 eV above that.", "The remaining notes are on the crystal's structure and ground state.", "The magnetic order is undecided, since the lowest states are too close to rank with confidence."]}, "run_times": {"this_property": ["Our DFT code, r²SCAN+rVV10 single point with density of states (8 atoms, 140 k-points, 832-point k-mesh for the density of states, spin-polarised): 3.9 min on 16 vCPUs (Intel Xeon)."]}}